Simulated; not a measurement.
{"formula": "Ir3Ge7", "space_group": "Im-3m", "property": "phonon-limited electrical resistivity", "method": {"name": "An attempt at harmonic phonons and their coupling to the electrons by linear response in r²SCAN, without spin–orbit coupling, and then at the Boltzmann equation, whose result our own script scales to the converged plasma energy", "program": "dft"}, "notes": ["The DFT code relaxed the crystal again in r²SCAN, where its volume is the same. Linear response gave its harmonic phonons and their coupling to the electrons, on a mesh that stands for a supercell 15 Å wide. The electrons' smearing of 0.4 eV, with which the phonons were calculated, can hide a weak charge-density wave. For the sums over the Fermi surface, the phonons and their coupling were interpolated onto a much denser mesh.", "Spin–orbit coupling is left out, which may matter with Ir."], "caution": "Some of these results are doubtful; see the notes after them.", "structure": {"cell": {"a": 8.704}, "sites": [["Ir", "12e", 0.3398, 0, 0], ["Ge", "12d", 0.25, 0, 0.5], ["Ge", "16f", 0.1673, 0.1673, 0.1673]], "relaxed_in": "r²SCAN", "starting_structure": "a calculated one from the Materials Project"}, "values": {"resistivity_300K_microohm_cm": null}, "ground_state": {"method": "r²SCAN", "program": "dft", "energy_above_hull_meV_per_atom": 10, "magnetic_order": "none"}, "notes_on_the_results": {"notes": ["No value is given. It is a semimetal or a poor metal, with a plasma energy of 1.2 eV in r²SCAN, whose few carriers depend too much on the functional and the mesh.", "The run's numbers follow all the same. They may be far off.", "By the Boltzmann equation, phonons give a perfect crystal 40.7 μΩ cm at 300 K.", "Carriers, in r²SCAN: a plasma energy of 1.22 eV, 0.07 states per eV per atom at the Fermi level, and a root mean square speed of 0.38 × 10⁶ m/s.", "Scattering: λ = 0.05, and λ_tr = 0.05 with each collision counted by how much it turns the current. Half of λ_tr comes from phonons under 19.9 meV. The lifetime, by Drude's formula, is 80.5 fs.", "In μΩ cm, the resistivity is 1207 λ_tr over the square of the plasma energy in eV, times 0.94 for how fully 300 K excites the phonons, and times 1.08 for the rest: the current favours the states that scatter least, and the bands change within kT of the Fermi level. With only the temperature and the phonons' excitation changed, as in Ziman's formula, it rises by 0.373% per K at 300 K, and falls to 5.4 μΩ cm at 77 K, where that formula errs high. Half of the resistivity at 77 K comes from phonons under 16.2 meV.", "The mean free path, weighted by the current, is 37.6 nm. A square wire 8 nm wide along an edge of the cubic cell would have 234 μΩ cm, if its walls scatter every electron diffusely. That isn't converged, so it isn't among the values.", "By Drude's formula, the resistivity is scaled from the plasma energy on the Fermi surface's mesh to the converged one. The mean free path isn't scaled, and its change with the mesh isn't given. With an eighth of the points on the mesh for the Fermi surface, the resistivity comes out 7% higher, and the wire's differs by 30%. The density of states on the mesh for the Fermi surface is 21% below the converged one, so λ is probably about as much too low. The figure that is given for the states at the Fermi level is the converged one, and not the mesh's. The phonons' own mesh wasn't refined.", "The remaining notes are on the crystal's structure and ground state.", "Spin–orbit coupling takes the ground state's density of states at the Fermi level from 0.07 to 0.13 per eV per atom."], "on_the_method": {"known_error": "In our tests it gave 0.35 to 1.6 times the measured resistivities of 37 compounds, and typically 0.85 times. Those runs had passed the checks that this one failed."}}, "run_times": {"this_property": ["r²SCAN single point, 2 runs (20 atoms): 11 s (3×3×3 k-mesh) and 26 s (7×7×7 k-mesh) on 4 vCPUs (AMD EPYC).", "r²SCAN relaxation (20 atoms, 5×5×5 k-mesh, 2 steps): 7 s on 16 vCPUs (AMD EPYC).", "r²SCAN DFPT electron–phonon coupling with its ground state, Boltzmann resistivity and Eliashberg equations (20 atoms, 4×4×4 k-mesh, 2×2×2 q-mesh, 12×12×12 fine k- and q-mesh): 2.2 h on 60 vCPUs (Intel Xeon).", "Together these used 131 vCPU-hours."]}}